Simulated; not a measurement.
{"formula": "K3La2ScTe6", "space_group": "C2/m", "property": "Bader charges", "method": {"name": "r²SCAN+rVV10, with Bader's analysis of the density", "program": "our DFT code", "known_error": "In our tests on over 100 crystals, our DFT code's and VASP's mean charges of an element differed by 0.01 e in the median, and by about 0.3 e at most, in perchlorates, where our DFT code's match a calculation with all the electrons."}, "notes": ["A Bader charge is not an oxidation state: in a salt it's usually smaller, and in an alloy it also counts how the atoms share the space.", "Our own script averages the atoms' charges, and gives any maximum of the density on a bond between two like atoms of a non-metal or metalloid to those atoms.", "The values leave out spin–orbit coupling.", "The remaining notes are on the crystal's structure and ground state.", "The gap in r²SCAN+rVV10 is typically 20 to 30% too narrow, by our tests.", "With spin–orbit coupling a gap in r²SCAN+rVV10 is usually too narrow, so it needn't be nearer the real one than the gap without."], "values": {"mean_charges_e": {"K": 0.79, "La": 1.75, "Sc": 1.74, "Te": -1.27}, "mean_basin_volumes_Å3": {"K": 22.6, "La": 23.6, "Sc": 12.5, "Te": 51.4}}, "structure": {"cell": {"a": 7.891, "b": 13.673, "c": 8.498, "beta": 108.14}, "sites": [["K", "2a", 0, 0, 0], ["K", "4g", 0, 0.3271, 0], ["La", "4h", 0, 0.1658, 0.5], ["Sc", "2d", 0, 0.5, 0.5], ["Te", "4i", 0.2608, 0, 0.7146], ["Te", "8j", 0.2266, 0.344, 0.7126]], "relaxed_in": "r²SCAN+rVV10", "starting_structure": "a calculated one from the Alexandria database"}, "ground_state": {"method": "r²SCAN+rVV10", "program": "our DFT code", "energy_above_hull_meV_per_atom": 19, "magnetic_order": "none"}, "run_times": {"this_property": ["Our DFT code, r²SCAN+rVV10 single point with Bader charges (12 atoms, 100 k-points): 21 s on 16 vCPUs (Intel Xeon)."]}}